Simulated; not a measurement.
{"formula": "LiI", "space_group": "Fm-3m", "property": "the elastic constants, and the bulk, shear and Young's moduli", "method": {"name": "small strains, starting from the crystal as relaxed in PBE+D3", "program": "our DFT code", "run_in": "PBE+D3", "as_run": ["Our DFT code strained the relaxed crystal, in PBE+D3."], "in_general": "The cell is strained slightly along each independent direction, its atoms are relaxed, and the elastic constants are read from the stresses, in the ground state's own method and magnetic order. The moduli are Hill's means for a dense polycrystal at 0 K. They say how a perfect crystal gives at first, and nothing of when it yields or breaks. Our DFT code, VASP or ABINIT gives the forces and stresses, and our own scripts fit the constants to them. Outside our DFT code they also relax the atoms, and they correct VASP's stress for its cutoff."}, "notes": ["Our DFT code strained the relaxed crystal, in PBE+D3."], "structure": {"cell": {"a": 5.862}, "sites": [["Li", "4a", 0, 0, 0], ["I", "4b", 0.5, 0.5, 0.5]], "relaxed_in": "PBE+D3", "starting_structure": "a measured one from the Crystallography Open Database"}, "values": {"bulk_modulus_in_GPa": 24, "shear_modulus_in_GPa": 17, "Young's_modulus_in_GPa": 41}, "notes_on_the_results": {"notes": ["Elastic constants in GPa (atoms relaxed under strains of about 1%): C₁₁ = 46.9, C₁₂ = 13.1, C₄₄ = 17.0.", "A polycrystal, by Hill's mean: bulk modulus 24.4 GPa, shear modulus 17.0 GPa, Young's modulus 41.4 GPa, Poisson's ratio 0.22."]}, "run_times": {"this_calculation": ["Our DFT code, PBE+D3 relaxation in a fixed cell for the elastic constants, 2 runs (2 atoms, 7×7×7 k-mesh, 1 step): 2 s each on 4 vCPUs (Intel Xeon)."]}}